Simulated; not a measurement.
{"formula": "Hg3MoF6", "space_group": "C2/m", "property": "band gap", "method": {"name": "HSE06, without phonons or spin–orbit coupling", "program": "dft", "known_error": "In our tests HSE06 left no gap in two magnets that are measured to have one of about 1 eV or more."}, "notes": ["The calculation keeps the crystal's symmetry, so it could miss a gap that needs orbitals or charges to order, or atoms to pair.", "Spin–orbit coupling, which is left out, can open a gap in a partly filled 4d or 5d shell.", "An atomic sphere holds only a third to three quarters of a 4d or 5d ion's spin.", "The remaining notes are on the crystal's structure and ground state.", "r²SCAN+U+rVV10 can choose the wrong magnetic order, or give one to a crystal that really has none.", "A U can give moments to a compound with one d electron that really has none, as it does the metal SrVO₃, and VO₂, whose ions really pair.", "With a U, an order of the d orbitals can distort a crystal far more than it really does."], "caution": "The crystal's structure or ground state is in some doubt; see the notes after the results.", "values": {"band_gap_eV": 0.0, "sizes_of_the_largest_moments_within_atomic_spheres_μB": {"Mo": 0.52}}, "structure": {"cell": {"a": 5.101, "b": 8.652, "c": 7.566, "beta": 103.04}, "sites": [["Hg", "2a", 0, 0, 0], ["Hg", "4g", 0, 0.3321, 0], ["Mo", "2d", 0, 0.5, 0.5], ["F", "4i", 0.2481, 0, 0.6438], ["F", "8j", 0.1921, 0.3466, 0.6597]], "relaxed_in": "r²SCAN+U+rVV10 (U = 2.7 eV on Mo)", "starting_structure": "a calculated one from the Alexandria database"}, "ground_state": {"method": "r²SCAN+U+rVV10", "program": "dft", "energy_above_hull_meV_per_atom": 49, "band_gap_eV": 0.0, "band_gap_with_spin_orbit_eV": 0.0, "magnetic_order": "ferromagnetic", "kind_of_order_is_decided_in_this_method": false}, "notes_on_the_results": {"notes": ["Neither spin has a gap at the Fermi level in HSE06.", "The remaining notes are on the crystal's structure and ground state.", "The crystal's relaxation moved far from the starting structure.", "The crystal's relaxation began in space group P-31m with 10 atoms in the primitive cell, and didn't keep that symmetry.", "The magnetic order is undecided, since an opposed order that is relaxed from the starting structure is too close to parallel spins to rank.", "A state with opposed spins, in a cell of another shape, lies about as low, and the real crystal may be in it.", "The crystal comes out as a metal with its U, which suits insulators: a U favours moments, and an order of charges or orbitals that would open a gap can be missed."]}, "run_times": {"this_property": ["HSE06 single point with band energies, 2 runs (10 atoms, 96 k-points, bands at 5 k-points, spin-polarised): 2.5 to 3.2 min each on 16 vCPUs (Intel Xeon).", "PBEsol+U single point, 2 runs (10 atoms, 18 k-points, spin-polarised): 7 to 8 s each on 4 vCPUs (Intel Xeon).", "PBEsol+U search for the lowest filling of the orbitals (10 atoms, 18 k-points, spin-polarised, light settings): 2.4 min on 4 vCPUs (Intel Xeon).", "Together these used 1.7 vCPU-hours."]}}